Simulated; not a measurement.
{"formula": "Cu2CdGeTe3S", "space_group": "Cm", "property": "point defect", "of": {"defect": "Te on S's site"}, "method": {"name": "HSE06 supercell at one k-point, with the atoms held where r²SCAN+rVV10 left them after a search in PBEsol, and corrected for its size", "program": "VASP 6.6.1, with our DFT code for the band gap and the permittivities, and pydefect 0.10.1 for the correction", "known_error": "This sort of defect wasn't checked systematically, but donors' levels deeper than 0.1 eV were 0.3 eV from measured ones on average, and anion vacancies' 0.5 eV."}, "notes": ["An electron that might trap itself beside it wasn't sought. Only the nearest neighbours are listed, so longer bonds may be left out.", "The remaining notes are on the crystal's structure and ground state.", "The ground state's two gaps alone don't show whether spin–orbit coupling has inverted the bands.", "r²SCAN+rVV10 puts Cu's and Ag's filled d levels too high, so such a compound's gap is typically 0.6 to 1.1 eV too narrow, and can close."], "caution": "Some of these results are doubtful; see the notes after them.", "values": {"host_band_gap_eV": 0.76, "stable_charges": [0], "transition_levels": []}, "structure": {"cell": {"a": 8.445, "b": 8.477, "c": 7.086, "beta": 125.56}, "sites": [["Cu", "4b", 0, 0.2242, 0], ["Cd", "2a", 0.4713, 0, 0.4572], ["Ge", "2a", 0.0076, 0, 0.4664], ["Te", "2a", 0.6253, 0, 0.1921], ["Te", "4b", 0.1309, 0.2377, 0.7524], ["S", "2a", 0.0962, 0, 0.2144]], "relaxed_in": "r²SCAN+rVV10", "starting_structure": "a calculated one from the Open Quantum Materials Database"}, "ground_state": {"method": "r²SCAN+rVV10", "program": "our DFT code", "energy_above_hull_meV_per_atom": 34, "magnetic_order": "none"}, "notes_on_the_results": {"notes": ["Charges from +2 to −2 were calculated, in a supercell of 48 atoms whose images lie 11.0 Å apart. There, at one mean-value k-point, away from Γ, VASP relaxed 15 defect structures with PBEsol, and then, with r²SCAN+rVV10, the best at each charge that the defect held. A relaxation stops, often at its first step in the second functional, once it is predicted to gain under 4 meV more in the first or 8 meV in the second, and that gain is counted. One that runs out of steps may have up to 50 meV left. The size correction (after Kumagai and Oba) uses a static permittivity of 12.4 to 13.9 by axis, from our DFT code's perturbation theory with r²SCAN. That functional gives this crystal a direct gap of only 0.28 eV, so the permittivity is a rough one, from a coarse k-mesh that avoids the points of high symmetry.", "VASP then ran HSE06 on one of the defect's structures and on the perfect cell, with the atoms held. Those are the states that were stable in r²SCAN or might become so, and the hybrid hasn't tested any other charge. The valence-band top is the perfect cell's highest level, moved by r²SCAN's step from its k-point to the true top, and the gap of 0.8 eV is HSE06's by our DFT code. These values leave out spin–orbit coupling, which narrows the ground state's gap by 0.08 eV.", "The defect is neutral at every Fermi level, with no level found in the gap. No positive state was found to be stable in the gap. No negative state was found to be stable in the gap.", "Counting from the valence-band top, the study from r²SCAN+rVV10's energies, in the same gap, has no level in the gap.", "At a charge of 0, it has 2 Cu at 2.53 Å, 1 Ge at 2.59 Å and 1 Cd at 2.80 Å, where S had 2 Cu at 2.27 Å, 1 Ge at 2.30 Å and 1 Cd at 2.58 Å."]}, "run_times": {"this_property": ["Our DFT code, r²SCAN single point, 2 runs (8 atoms): 8 s (48 k-points) and 20 s (200 k-points) on 4 vCPUs (AMD EPYC).", "Our DFT code, r²SCAN single point with band energies (8 atoms, 120 k-points, bands at 172 k-points): 15 s on 16 vCPUs (AMD EPYC).", "Our DFT code, r²SCAN single point with band energies, 2 runs (8 atoms): 13 s (120 k-points, bands at 10 k-points) and 16 s (100 k-points, bands at 4 k-points) on 4 vCPUs.", "Our DFT code, HSE06 single point with band energies, 2 runs (8 atoms, 75 k-points): 62 s (bands at 3 k-points) and 2.4 min (bands at 5 k-points) on 16 vCPUs.", "Our DFT code, HSE06 single point (8 atoms, 75 k-points): 70 s on 16 vCPUs (AMD EPYC).", "Our DFT code, r²SCAN DFPT permittivity and Born charges with their ground state (8 atoms, 45 k-points): 10 min on 4 vCPUs (Intel Xeon 6975P-C).", "Our DFT code, r²SCAN DFPT Γ-point phonons with their ground state (8 atoms, 45 k-points): 47 min on 4 vCPUs (Intel Xeon 6975P-C).", "pydefect, finite-size charge corrections, 12 runs: 2 to 3 s each on 4 vCPUs (AMD EPYC), summing to 30 s.", "Its runs, timed or not, include those on the perfect crystal, and the semilocal search for the defect's structures."]}}